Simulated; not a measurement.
{"formula": "CaAgGaF6", "space_group": "P-31c", "property": "Bader charges", "method": {"name": "r²SCAN, with Bader's analysis of the density", "program": "our DFT code", "known_error": "In our tests on over 100 crystals, our DFT code's and VASP's mean charges of an element differed by 0.01 e in the median, and by about 0.3 e at most, in perchlorates, where our DFT code's match a calculation with all the electrons."}, "notes": ["A Bader charge is not an oxidation state: in a salt it's usually smaller, and in an alloy it also counts how the atoms share the space.", "Our own script averages the atoms' charges, and gives any maximum of the density on a bond between two like atoms of a non-metal or metalloid to those atoms.", "The remaining notes are on the crystal's structure and ground state.", "r²SCAN puts Cu's and Ag's filled d levels too high, so such a compound's gap is typically 1 to 2 eV too narrow, and can close."], "structure": {"cell": {"a": 5.67, "c": 9.343}, "sites": [["Ag", "2b", 0, 0, 0], ["Ca", "2c", "1/3", "2/3", 0.25], ["Ga", "2d", "2/3", "1/3", 0.25], ["F", "12i", 0.048, 0.3937, 0.6379]], "relaxed_in": "r²SCAN", "starting_structure": "a calculated one from the Alexandria database"}, "values": {"mean_charges_e": {"Ag": 0.82, "Ca": 1.7, "Ga": 2.19, "F": -0.78}, "mean_basin_volumes_Å3": {"Ag": 20.7, "Ca": 12.4, "Ga": 6.5, "F": 15.1}}, "ground_state": {"method": "r²SCAN", "program": "our DFT code", "energy_above_hull_meV_per_atom": 54, "magnetic_order": "none"}, "run_times": {"this_property": ["Our DFT code, r²SCAN single point with Bader charges (18 atoms, 196 k-points): 22 s on 4 vCPUs (AMD EPYC)."]}}